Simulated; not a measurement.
{"formula": "Sc3As2S", "space_group": "Immm", "property": "phonon-limited electrical resistivity", "method": {"name": "Harmonic phonons and their coupling to the electrons by linear response in r²SCAN, without spin–orbit coupling, and then the Boltzmann equation, whose result our own script scales to the converged plasma energy", "program": "dft", "known_error": "In our tests it gave 0.35 to 1.6 times the measured resistivities of 37 compounds, and typically 0.85 times."}, "notes": ["The mesh of phonons stands for a supercell 11 Å wide. The electrons' smearing of 0.4 eV, with which the phonons were calculated, can hide a weak charge-density wave. For the sums over the Fermi surface, the phonons and their coupling were interpolated onto a much denser mesh.", "The resistivity that is given without an axis is the inverse of the conductivity's mean over directions, the mean free path is a mean too, and the plasma energy a root mean square.", "In our tests on 20 superconductors, λ in r²SCAN was typically 1.5 times the value inferred from experiment."], "caution": "Some of these results are doubtful; see the notes after them.", "values": {"resistivity_300K_microohm_cm": 17, "resistivity_by_axis_300K_microohm_cm": {"a": 17, "b": 16, "c": 17}, "resistivity_rise_300K_percent_per_K": 0.39, "resistivity_77K_microohm_cm": 1.6, "resistivity_of_8nm_wire_along_best_of_three_axes_300K_microohm_cm": 30, "current_weighted_mean_free_path_300K_nm": 12, "drude_lifetime_300K_fs": 16, "electronic_thermal_conductivity_by_wiedemann_franz_300K_W_per_m_K": 44, "plasma_energy_eV": 4.3, "plasma_energy_by_axis_eV": {"a": 4.2, "b": 4.4, "c": 4.2}, "root_mean_square_fermi_speed_1e6_m_per_s": 0.69, "states_of_both_spins_at_fermi_level_per_eV_per_atom": 0.28, "electron_phonon_coupling_lambda": 0.22, "transport_electron_phonon_coupling": 0.28, "phonon_energy_below_which_half_of_the_transport_coupling_lies_meV": 27, "phonon_energy_below_which_half_of_the_resistivity_at_77K_lies_meV": 22}, "structure": {"cell": {"a": 3.814, "b": 5.396, "c": 11.424}, "sites": [["Sc", "2a", 0, 0, 0], ["Sc", "4i", 0, 0, 0.3339], ["As", "4j", 0.5, 0, 0.1668], ["S", "2d", 0.5, 0, 0.5]], "relaxed_in": "r²SCAN", "starting_structure": "a calculated one from the Open Quantum Materials Database"}, "ground_state": {"method": "r²SCAN", "program": "dft", "energy_above_hull_meV_per_atom": 0, "magnetic_order": "none"}, "notes_on_the_results": {"notes": ["In μΩ cm, the resistivity is 1207 times the transport coupling, λ_tr, over the square of the plasma energy in eV, times 0.92 for how fully 300 K excites the phonons, and times 0.98 for the rest: the current favours the states that scatter least, and the bands change within kT of the Fermi level. The rise with temperature and the value at 77 K are by Ziman's formula, which at 77 K lay 10 to 80% above the full Boltzmann equation in our tests.", "The wire is a square one along b, the best of three directions at right angles, whose walls scatter every electron diffusely. Wires in other directions may differ: in our two tests on cubic metals, they gave up to 7% more in NiAl, and about twice as much in ReO₃.", "The mean free path isn't scaled to the converged plasma energy, and its convergence with the mesh for the Fermi surface wasn't checked. With an eighth of the points on the mesh for the Fermi surface, the resistivity comes out 2% lower, and the wire's differs by 1%. The full mesh's density of states is within 3% of the converged one. The phonons' own mesh wasn't refined. The phonons were calculated directly at none of the wavevectors that would double the primitive cell, so an instability there could be missed."]}, "run_times": {"this_property": ["r²SCAN single point (6 atoms, 72 k-points): 8 s on 4 vCPUs (Intel Xeon Platinum 8375C).", "r²SCAN single point (6 atoms, 960 k-points): 8 s on 16 vCPUs (AMD EPYC).", "r²SCAN relaxation (6 atoms, 320 k-points, 4 steps): 3 s on one H100 GPU.", "r²SCAN DFPT electron–phonon coupling with its ground state, Boltzmann resistivity and Eliashberg equations (6 atoms, 243 k-points, 9-point q-mesh, 4,608-point fine k- and q-mesh): 1.8 h on 16 vCPUs (Intel Xeon).", "Together these used 29 vCPU-hours and 3 s of an H100."]}}